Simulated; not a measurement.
{"material": "amorphous Ge₄₀Te₃₁S₂₉", "family": "selector and phase-change alloys", "design": {"base": "Ge", "second": "S", "second_percent": 29, "third": "Te", "third_percent": 31, "fourth": null, "fourth_percent": 0}, "nominal_atomic_percent": {"Ge": 40.0, "S": 29.0, "Te": 31.0}, "method": "A learned potential (a NEP) cooled 6 melts of about 100 atoms (starting temperature 1200 K) at 0.7 K/ps, under 0.3 GPa, and another, PET-MAD, annealed them. r²SCAN+rVV10 then relaxed each glass's atoms and volume at 0 K. The melts were cooled under a load, which was chosen to bring six trial glasses near their measured densities. So fast a quench leaves more disorder than a real glass has, and the composition may really crystallise or unmix. VASP then calculated the cells in r²SCAN+rVV10 at one k-point, without spin. A cell counts as relaxed if no force is over 0.15 eV/Å. A learned potential proposes how the ions follow a strain or a field, and directions in which it slides are pinned. That can leave one cell's modulus a fifth too high. The moduli are Voigt's averages, an upper bound. Neighbours are counted within 0.4 Å of the sum of their covalent radii but not across four-membered rings, and their means are over the atoms. The mean bond length averages each kind of bond's median. The formation energy is from the elements' crystals and molecules, whose runs had their own cutoff and k-meshes, with no correction. The electrons' responses are plain r²SCAN's. The spectrum is of independent electrons on a finer mesh, with the empty bands raised by HSE06's shift. Tauc's line is fitted where α is 100,000 to 400,000 per cm. The index is at 1550 nm, from that spectrum alone. The index leaves out the defects' absorption, below the Tauc gap or under 0.25 eV in r²SCAN. A nearly gapless cell's index can be a fifth from the others'.", "check_against_measurements": {"summary": "Against measurements on chalcogenide films and glasses, this method's mean error, and its root-mean-square error in a change, were: density 3% low and 4% (32 cases, and 1 with no value); Young's modulus 14% low and 20% (32 cases); index 7% high and 11% (18 cases); dielectric constant κ 4% high and 24% (8 cases, and 2 with no value); Tauc gap 22% low and 29% (27 cases). Over amorphous materials of all sorts, they were 1% high and 2% for 50 bond lengths, and 1% high and 13% for 53 coordination numbers. Between like materials the Tauc gap did no better than predicting no change. There were too few cases to judge dielectric constant κ. No formation energy or thermal conductivity was compared.", "properties": {"density": {"bar": "met", "least_change_taken_as_resolved": "10%"}, "Young's modulus": {"bar": "missed, with an error in a change of 20%, against a bar of 13% and 44% for predicting no change", "least_change_taken_as_resolved": "22%"}, "refractive index": {"bar": "missed, with an error in a change of 11%, against a bar of 3.5% and 22% for predicting no change", "least_change_taken_as_resolved": "13%"}, "mean bond length": {"bar": "missed, with an error in a change of 2.7% among films, against a bar of 2% and 22% for predicting no change", "least_change_taken_as_resolved": "4%"}, "mean coordination number": {"bar": "missed, with an error in a change of 13% (15% among films), against a bar of 10% and 69% for predicting no change", "least_change_taken_as_resolved": "17%"}}, "failed": {"Tauc gap, between like materials": "an error in a change of 29%, against a bar of 9% and 24% for predicting no change"}}, "remarks": ["Tauc's line is fitted to the cells' mean r²SCAN spectrum of independent electrons, raised by that much, where α is 100,000 to 400,000 cm⁻¹."], "caution": "Some of these results are doubtful; see the notes after them.", "density_g_per_cm3": {"mean": 4.435, "standard_error": 0.024, "cells": 6}, "youngs_modulus_gpa": {"mean": 25.456, "standard_error": 0.359, "cells": 6}, "refractive_index": {"mean": 3.562, "standard_error": 0.12, "cells": 4}, "static_dielectric_constant": {"mean": 17.912, "standard_error": 0.31, "cells": 4}, "tauc_gap_ev": {"mean": 0.772, "standard_error": 0.051, "cells": 4}, "mean_coordination": {"mean": 2.813, "standard_error": 0.014, "cells": 6}, "mean_bond_length_angstrom": {"mean": 2.479, "standard_error": 0.007, "cells": 6}, "formation_energy_ev_per_atom": {"mean": -0.085, "standard_error": 0.005, "cells": 6}, "reuss_lower_bound_on_youngs_modulus_gpa": 23.456, "neighbours": {"Ge": {"Ge": {"number": 0.617, "median_distance_angstrom": 2.523}, "S": {"number": 1.492, "median_distance_angstrom": 2.256}, "Te": {"number": 1.604, "median_distance_angstrom": 2.655}}, "S": {"Ge": {"number": 2.057, "median_distance_angstrom": 2.256}}, "Te": {"Ge": {"number": 2.07, "median_distance_angstrom": 2.655}, "Te": {"number": 0.29, "median_distance_angstrom": 2.794}}}, "spectrum": {"note": "Near and below the gap it includes the defect states that so fast a quench leaves.", "photon_energy_ev": [0.3, 0.8, 1.3, 1.8, 2.3, 2.8, 3.3, 3.8], "epsilon_2": [0.0, 1.322, 3.253, 6.0, 8.008, 8.861, 9.624, 9.959]}, "notes_on_the_results": {"remarks": ["Cell 2's response to a field is kept, but is doubtful. Its gap in r²SCAN is under 0.25 eV on the spectrum's finer mesh, and defect levels often inflate such a cell's ε∞, which here is 12.0.", "Where a cell's gap on that mesh is over 0.25 eV, ε∞ is 10.6, 10.9, 10.1.", "HSE06's highest filled and lowest empty levels at Γ, which may be a defect's, lie 0.64, 0.66, 1.06, 0.99 eV apart in the cells. It puts the six levels on each side of the gap 0.38 eV further apart, on average, than r²SCAN does.", "The cells' own indices are 3.670, 3.836, 3.445, 3.292, and those cells' mean density is 4.461 g/cm³.", "These cells' mean spectrum absorbs at the index's wavelength (α is about 20,000 cm⁻¹), so that figure is the real part."]}, "run_times": ["melt and quench on a learned NEP in LAMMPS, and an anneal on PET-MAD-S 1.6, 6 runs (100 atoms): 952 to 2,401 s each on 4 vCPUs (AMD EPYC).", "r²SCAN+rVV10 relaxation in VASP, 6 runs (100 atoms): 838 to 1,718 s each on 16 vCPUs (AMD EPYC, Intel Xeon).", "r²SCAN response to a field in VASP, 4 runs (100 atoms): 2,607 to 3,549 s each on 16 vCPUs (AMD EPYC).", "r²SCAN+rVV10 force constants in VASP, 4 runs (100 atoms): 312 to 833 s each on 16 vCPUs (AMD EPYC, Intel Xeon).", "r²SCAN+rVV10 elastic constants in VASP, 6 runs (100 atoms): 1,106 to 1,718 s each on 16 vCPUs (AMD EPYC).", "HSE06 levels in VASP, 4 runs (100 atoms): 155 to 277 s each on 16 vCPUs (AMD EPYC, Intel Xeon).", "r²SCAN optical spectrum in VASP, 4 runs (100 atoms): 691 to 909 s each on 16 vCPUs (AMD EPYC)."]}